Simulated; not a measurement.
{"formula": "Ba2CaF8", "space_group": "C2/m", "property": "band gap", "method": {"name": "HSE06, without phonons or spin–orbit coupling", "program": "dft", "known_error": "In our tests HSE06 and r²SCAN disagreed on which magnets are half-metals, as on Co₂MnSi and Co₂FeSi, and we have no test of one spin's gap against measurement."}, "notes": ["HSE06 exaggerates a metal's splitting of the spins, and can make a half-metal of one that really has no such gap, or no moments.", "The calculation keeps the crystal's symmetry, so it could miss a gap that needs orbitals or charges to order, or atoms to pair.", "The remaining notes are on the crystal's structure and ground state.", "The crystal's structure is within 0.1 Å of space group Immm.", "r²SCAN can give a metal moments that are too large, or that the real one lacks, and can choose the wrong order."], "caution": "The crystal's structure or ground state is in some doubt; see the notes after the results.", "structure": {"cell": {"a": 18.562, "b": 4.295, "c": 4.681, "beta": 104.55}, "sites": [["Ba", "4i", 0.3303, 0, 0.3297], ["Ca", "2a", 0, 0, 0], ["F", "4i", 0.1083, 0, 0.3585], ["F", "4i", 0.1092, 0, 0.8649], ["F", "4i", 0.2633, 0, 0.7629], ["F", "4i", 0.4996, 0, 0.2341]], "relaxed_in": "r²SCAN", "starting_structure": "a calculated one from the Alexandria database"}, "values": {"band_gap_eV": 0.0, "gap_of_one_spin_eV": 9.23, "sizes_of_the_largest_moments_within_atomic_spheres_μB": {"F": 0.42}}, "ground_state": {"method": "r²SCAN", "program": "dft", "energy_above_hull_meV_per_atom": 77, "band_gap_eV": 0.0, "magnetic_order": "ferromagnetic", "kind_of_order_is_decided_in_this_method": false}, "notes_on_the_results": {"notes": ["It is a half-metal in HSE06: the majority spin has a gap of 9.23 eV, with the Fermi level about 1.5 eV above the gap's lower edge.", "In r²SCAN it is a half-metal too.", "The remaining notes are on the crystal's structure and ground state.", "The magnetic order is undecided, since the lowest states are too close to rank with confidence.", "The crystal's carriers and moments are those of holes in its anions' p bands. A functional without exact exchange spreads such holes too far, and so can a hybrid on the same symmetric structure. A real crystal would probably trap them, on single anions or in bonds between two, and not be a magnetic metal."]}, "run_times": {"this_property": ["HSE06 single point with band energies (11 atoms, 120 k-points, bands at 5 k-points, spin-polarised): 4.9 min on 16 vCPUs (AMD EPYC)."]}}